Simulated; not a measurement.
{"formula": "CsPu(PO4)2", "space_group": "P-3", "property": "relaxed structure and formation energy", "method": {"name": "r²SCAN+U (U = 1 eV on Pu)", "program": "dft", "known_error": "On 18 oxides and halides of Np and Pu in our tests, each left out of the fit of its elements' energies, it missed measured formation enthalpies by 0.04 eV per atom on average, but, partly against estimated enthalpies, it put some halides 0.05 to 0.27 too low."}, "notes": ["A learned potential took the relaxation's first steps, and DFT finished it. No distortion of lower symmetry was looked for, except any that an order of spins or orbitals brings, so the crystal may be unstable against one.", "The values with spin–orbit coupling rest on a further run, with no atom moved and the spins started along c. All the others leave it out.", "The hull is built from a list of measured and predicted phases of these elements, in the same method. Most of those were relaxed by a learned potential and then loosely by DFT, which in a few left the potential's cell as it was.", "The energies of the metals with a U, and of O₂, F₂ and Cl₂, each have a shift that is fitted to measured formation enthalpies.", "The density takes Pu's mass number as 244.", "A label such as O1 counts that element's sites, in the structure's order.", "The formation energy is relative to bcc Cs, Pu's fitted energy, black P (measured enthalpies usually start from red P or else from white P, which lies higher) and O₂'s fitted energy.", "Our list of phases has no other structure of this formula, so none was compared.", "The moments on plutonium are the spins alone, without the orbital moment, which opposes the spin and is usually as large or larger. The real moments on plutonium, and their order, may be quite different, or they may vanish.", "Plutonium has no stable isotope, so this crystal is radioactive.", "The formation energy isn't corrected for spin–orbit coupling.", "In our tests on NpO₂ and PuO₂, the gap in r²SCAN+U was 0.9 to 1.4 eV too narrow (against the measured gaps in McCleskey et al., J. Appl. Phys. 113, 013515, 2013).", "r²SCAN+U can choose the wrong magnetic order, or give one to a crystal that really has none."], "caution": "Some of these results are doubtful; see the notes after them.", "values": {"formation_energy_eV_per_atom": -2.674, "energy_above_hull_meV_per_atom": 45, "band_gap_eV": 1.17, "gap_is_direct": false, "least_direct_gap_eV": 1.19, "density_g_per_cm3": 4.5, "volume_Å3_per_atom": 17.42, "magnetic_order": "ferromagnetic", "kind_of_order_is_decided_in_this_method": false, "net_moment_μB_per_formula_unit": 3.0, "band_gap_with_spin_orbit_eV": 1.14, "dimensions_of_bonding": 3, "is_polar": false, "nearest_neighbours_Å": {"P–O": 1.48, "Pu–O": 2.14, "Cs–O": 3.2}, "neighbours": {"Cs": "12 O (6 at 3.20 and 6 at 3.73 Å)", "Pu": "6 O at 2.14 Å [PuO₆ octahedron]", "P": "4 O (1 at 1.48 and 3 at 1.56 Å)", "O1": "1 P at 1.48 Å and 3 Cs at 3.20 Å", "O2": "1 P at 1.56 Å, 1 Pu at 2.14 Å and 1 Cs at 3.73 Å"}, "shortest_distances_of_other_pairs_Å": {"Cs–P": 4.02}, "lowest_mixture_of_other_formulas": [{"formula": "PuO(PO4)", "space_group": "P-1", "share_of_atoms": 0.583, "formation_energy_eV_per_atom": -2.845, "structure_is_by_analogy": true}, {"formula": "CsPO3", "space_group": "P2_1/c", "share_of_atoms": 0.417, "formation_energy_eV_per_atom": -2.541, "structure_is_from": "the Materials Project"}], "energy_above_that_mixture_meV_per_atom": 45}, "structure": {"cell": {"a": 5.116, "c": 9.22}, "sites": [["Cs", "1a", 0, 0, 0], ["Pu", "1b", 0, 0, 0.5], ["P", "2d", "1/3", "2/3", 0.2954], ["O", "2d", "1/3", "2/3", 0.1346], ["O", "6g", 0.0742, 0.3652, 0.3599]], "relaxed_in": "r²SCAN+U (U = 1 eV on Pu)", "before_relaxation": {"source": "a calculated one from the Alexandria database", "space_group": "P-3", "cell": {"a": 5.3, "c": 9.245}, "sites": [["Cs", "1a", 0, 0, 0], ["Pu", "1b", 0, 0, 0.5], ["P", "2d", "1/3", "2/3", 0.297], ["O", "2d", "1/3", "2/3", 0.1349], ["O", "6g", 0.0989, 0.3643, 0.3615]]}}, "notes_on_the_results": {"notes": ["Through its 6 O, Pu shares corners with 6 P. Through its 4 O, P shares corners with 3 Pu. That count leaves out Cs.", "The magnetic order is undecided, since the lowest states are too close to rank with confidence.", "The gap depends on the order: in r²SCAN+U and on the same k-points, another state, with opposed spins and no net moment, has a gap that is 0.06 eV wider.", "Occupations of the f shells' natural orbitals, out of 1 for each spin, with U = 1 eV on Pu: Pu, majority 0.99, 0.98 × 2, 0.35, 0.28 × 2, 0.02 and minority 0.19, 0.18 × 2, 0.07 × 2, 0.06, 0.00. These 5f orbitals are found without spin–orbit coupling, which would mix them, so the real states are combinations of them.", "The electrons with a U may settle in several states, and this is the lowest that a search found in this cell.", "The band gap is indirect, from Γ to A. Both edges of the gap belong to the majority spin. The least direct gap within one spin lies at Γ."]}, "run_times": {"relaxation_and_ground_state": ["The learned potential PET-OMat, first guess at the structure, which DFT may not use (12 atoms): 11 s on 4 vCPUs (AMD EPYC).", "r²SCAN+U single point, 11 runs: from 8 s (12 atoms, 36 k-points, light settings) to 4.2 min (12 atoms, 48 k-points, spin-polarised) on 4 vCPUs, summing to 11 min.", "r²SCAN+U single point, 6 runs (spin-polarised): from 14 s (24 atoms, 18 k-points, light settings) to 59 s (48 atoms, 12 k-points, light settings) on 16 vCPUs, summing to 2.7 min.", "r²SCAN+U search for the lowest filling of the orbitals, 2 runs (12 atoms, 18 k-points, spin-polarised, light settings): 11 s to 2.9 min each on 4 vCPUs.", "r²SCAN+U relaxation (12 atoms, 48 k-points, spin-polarised, 10 steps): 97 s on 16 vCPUs (Intel Xeon).", "r²SCAN+U single point with band energies, 2 runs (12 atoms, 256 k-points, spin-polarised): 14 s (bands at 73 k-points) and 21 s (bands at 26 k-points) on 16 vCPUs.", "r²SCAN+U single point with band energies (12 atoms, 36 k-points, bands at 14 k-points, spin-polarised): 64 s on 4 vCPUs (Intel Xeon).", "r²SCAN+U+SOC single point with band energies (12 atoms, 36 k-points, bands at 14 k-points): 53 s on 16 vCPUs (Intel Xeon).", "Together these used 2.6 vCPU-hours."]}}